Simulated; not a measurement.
{"series": "CH3CH2CH2CH2* → CH3CH2CHCH2* + H*, on the clean faces of conductors", "what_changes": "the face", "about": "These values are gathered from the members' own records, and the series may have further members that aren't given here. A pair of members is compared in the methods that have both. The methods disagree on it if two put it in opposite orders, each by more than any stated margin, and it's otherwise too close to tell if one is within that margin. Signs are counted likewise. A percentage is null where the mean size is within the margin. Agreement between methods doesn't show that they're right.", "quantities": [{"quantity": "the reaction's energy, in eV", "methods_and_checks": ["Plane-wave PAW DFT. rev-vdW-DF2 made the structures and vibrations, from starts that learned potentials proposed, and r²SCAN+rVV10, optB88-vdW and RPBE are single points on those structures. optB88-vdW is close kin to rev-vdW-DF2, so their agreement shows little, and RPBE has no dispersion, so it binds large fragments too weakly. A star marks what is adsorbed. Each fragment is alone in its cell on a clean face, where a film that grows is crowded and rough. Energies are electronic, with no zero-point energy unless they say so. Against 9 binding energies of H, O and small molecules on Ru, Rh and Ir, derived from measurements, the mean absolute error was 0.33 eV (29% of the mean size) in rev-vdW-DF2, 0.49 (43%) in r²SCAN+rVV10, 0.33 (29%) in optB88-vdW and 0.29 (25%) in RPBE. In rev-vdW-DF2, all of them were too strong. RPBE's error is mostly that of NH₃ and two alkanes, which it binds too weakly or not at all. In rev-vdW-DF2, 7 differences between them of over 0.2 eV (0.61 on average) were 25% off, and 100% had the right sign. So rev-vdW-DF2 missed our pass mark (0.2 eV and 25%, with differences under 50% off and 85% right in sign). Trends between faces are barely tested. No measured case had a halogen, a precursor or a large ligand, or was on Mo or a compound."], "members": [{"member": "Ir(100)", "rev-vdW-DF2": -0.6, "r²SCAN+rVV10": -0.71, "optB88-vdW": -0.52, "RPBE": -0.38}, {"member": "Ir(111)", "rev-vdW-DF2": -0.25, "r²SCAN+rVV10": -0.3, "optB88-vdW": -0.2, "RPBE": -0.2}, {"member": "Ir(211)", "rev-vdW-DF2": -0.81, "r²SCAN+rVV10": -0.88, "optB88-vdW": -0.76, "RPBE": -0.59}, {"member": "Mo(110)", "rev-vdW-DF2": -0.54, "r²SCAN+rVV10": -0.62, "optB88-vdW": -0.5, "RPBE": -0.3}, {"member": "Rh(100)", "rev-vdW-DF2": -0.46, "r²SCAN+rVV10": -0.55, "optB88-vdW": -0.4, "RPBE": -0.24}, {"member": "Rh(111)", "rev-vdW-DF2": -0.38, "r²SCAN+rVV10": -0.5, "optB88-vdW": -0.22, "RPBE": -0.13}, {"member": "Rh(211)", "rev-vdW-DF2": -0.52, "r²SCAN+rVV10": -0.63, "optB88-vdW": -0.43, "RPBE": -0.34}, {"member": "Ru(0001)", "rev-vdW-DF2": -0.54, "r²SCAN+rVV10": -0.63, "optB88-vdW": -0.43, "RPBE": -0.34}, {"member": "Ru(10-11)", "rev-vdW-DF2": -0.49, "r²SCAN+rVV10": -0.57, "optB88-vdW": -0.45, "RPBE": -0.3}, {"member": "Ru(10-15)", "rev-vdW-DF2": -0.64, "r²SCAN+rVV10": -0.74, "optB88-vdW": -0.61, "RPBE": -0.49}], "agreement": {"margin": 0.05, "all methods but RPBE": {"on_each_member's_sign": {"agree": 10, "disagree": 0}, "on_each_pair's_order": {"agree": 32, "disagree": 0, "too_close_to_tell": 13}}, "all methods": {"on_each_member's_sign": {"agree": 10, "disagree": 0}, "on_each_pair's_order": {"agree": 29, "disagree": 1, "too_close_to_tell": 15}}, "r²SCAN+rVV10 against rev-vdW-DF2": {"on_each_member's_sign": {"agree": 10, "disagree": 0}, "on_each_pair's_order": {"agree": 36, "disagree": 0, "too_close_to_tell": 9}, "mean_difference": -0.09, "mean_absolute_difference_as_percent_of_the_mean_size": 17.2, "mean_absolute_difference_in_changes_between_members_as_percent_of_their_mean_size": 14.5}, "optB88-vdW against rev-vdW-DF2": {"on_each_member's_sign": {"agree": 10, "disagree": 0}, "on_each_pair's_order": {"agree": 33, "disagree": 0, "too_close_to_tell": 12}, "mean_difference": 0.071, "mean_absolute_difference_as_percent_of_the_mean_size": 13.6, "mean_absolute_difference_in_changes_between_members_as_percent_of_their_mean_size": 26.0}, "RPBE against rev-vdW-DF2": {"on_each_member's_sign": {"agree": 10, "disagree": 0}, "on_each_pair's_order": {"agree": 33, "disagree": 1, "too_close_to_tell": 11}, "mean_difference": 0.192, "mean_absolute_difference_as_percent_of_the_mean_size": 36.7, "mean_absolute_difference_in_changes_between_members_as_percent_of_their_mean_size": 35.4}}}, {"quantity": "the barrier, as the rise from the reactants to the highest of them, the top and the products, in eV", "methods_and_checks": ["Plane-wave PAW DFT. rev-vdW-DF2 made the structures and vibrations, from starts that learned potentials proposed, and r²SCAN+rVV10, optB88-vdW and RPBE are single points on those structures. optB88-vdW is close kin to rev-vdW-DF2, so their agreement shows little, and RPBE has no dispersion, so it binds large fragments too weakly. A star marks what is adsorbed. Each fragment is alone in its cell on a clean face, where a film that grows is crowded and rough. Energies are electronic, with no zero-point energy unless they say so. Against 15 barriers of small molecules on Ru, Rh, Ir and NiAl, derived from measurements (three are those of functionals that match molecular beams, one of them RPBE), the mean absolute error was 0.41 eV (46% of the mean size) in rev-vdW-DF2, 0.50 (55%) in r²SCAN+rVV10, 0.35 (39%) in optB88-vdW and 0.16 (18%) in RPBE. On average rev-vdW-DF2 put the 7 from the gas 0.56 eV (77%) too low, the 5 splittings on the surface 0.29 eV (31%) too low and the 3 recombinations 0.28 eV (22%) too high. In rev-vdW-DF2, 29 differences between them of over 0.2 eV (0.87 on average) were 58% off, and 86% had the right sign. So rev-vdW-DF2 missed our pass mark (0.2 eV and 25%, with differences under 50% off and 85% right in sign). RPBE met it. Trends between faces are barely tested. No measured case had a halogen, a precursor or a large ligand, or was on Mo or a silicide."], "members": [{"member": "Ir(100)", "rev-vdW-DF2": 0.23, "r²SCAN+rVV10": 0.19, "optB88-vdW": 0.32, "RPBE": 0.31}, {"member": "Ir(111)", "rev-vdW-DF2": 0.43, "r²SCAN+rVV10": 0.39, "optB88-vdW": 0.52, "RPBE": 0.58}, {"member": "Ir(211)", "rev-vdW-DF2": 0.17, "r²SCAN+rVV10": 0.09, "optB88-vdW": 0.26, "RPBE": 0.29}, {"member": "Mo(110)", "rev-vdW-DF2": 0.25, "r²SCAN+rVV10": 0.27, "optB88-vdW": 0.29, "RPBE": 0.36}, {"member": "Rh(100)", "rev-vdW-DF2": 0.15, "r²SCAN+rVV10": 0.1, "optB88-vdW": 0.23, "RPBE": 0.26}, {"member": "Rh(111)", "rev-vdW-DF2": 0.32, "r²SCAN+rVV10": 0.26, "optB88-vdW": 0.49, "RPBE": 0.5}, {"member": "Rh(211)", "rev-vdW-DF2": 0.07, "r²SCAN+rVV10": 0.04, "optB88-vdW": 0.14, "RPBE": 0.2}, {"member": "Ru(0001)", "rev-vdW-DF2": 0.12, "r²SCAN+rVV10": 0.09, "optB88-vdW": 0.23, "RPBE": 0.23}, {"member": "Ru(10-11)", "rev-vdW-DF2": 0.19, "r²SCAN+rVV10": 0.19, "optB88-vdW": 0.22, "RPBE": 0.22}, {"member": "Ru(10-15)", "rev-vdW-DF2": 0.06, "r²SCAN+rVV10": 0.05, "optB88-vdW": 0.09, "RPBE": 0.09}], "agreement": {"margin": 0.05, "all methods but RPBE": {"on_each_member's_sign": {"agree": 8, "disagree": 0, "too_close_to_tell": 2}, "on_each_pair's_order": {"agree": 28, "disagree": 0, "too_close_to_tell": 17}}, "all methods": {"on_each_member's_sign": {"agree": 8, "disagree": 0, "too_close_to_tell": 2}, "on_each_pair's_order": {"agree": 25, "disagree": 1, "too_close_to_tell": 19}}, "r²SCAN+rVV10 against rev-vdW-DF2": {"on_each_member's_sign": {"agree": 8, "disagree": 0, "too_close_to_tell": 2}, "on_each_pair's_order": {"agree": 31, "disagree": 0, "too_close_to_tell": 14}, "mean_difference": -0.032, "mean_absolute_difference_as_percent_of_the_mean_size": 18.1, "mean_absolute_difference_in_changes_between_members_as_percent_of_their_mean_size": 26.0}, "optB88-vdW against rev-vdW-DF2": {"on_each_member's_sign": {"agree": 10, "disagree": 0}, "on_each_pair's_order": {"agree": 33, "disagree": 0, "too_close_to_tell": 12}, "mean_difference": 0.08, "mean_absolute_difference_as_percent_of_the_mean_size": 40.2, "mean_absolute_difference_in_changes_between_members_as_percent_of_their_mean_size": 35.7}, "RPBE against rev-vdW-DF2": {"on_each_member's_sign": {"agree": 10, "disagree": 0}, "on_each_pair's_order": {"agree": 32, "disagree": 0, "too_close_to_tell": 13}, "mean_difference": 0.105, "mean_absolute_difference_as_percent_of_the_mean_size": 52.8, "mean_absolute_difference_in_changes_between_members_as_percent_of_their_mean_size": 41.2}}}]}